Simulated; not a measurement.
{"formula": "CdPtF6", "space_group": "R-3", "property": "orbital make-up of the electronic states", "method": {"name": "r²SCAN, with Löwdin's projections of the states", "program": "our DFT code", "known_error": "In our tests on 61 crystals, our DFT code and VASP agreed within 0.05 eV on a centre and 1 point on a share nine times in ten, but another choice of orbitals often changes a share by 10 to 60% of itself, and typically moves a centre by 0.1 eV, or by 0.3 for an early metal's d and 0.7 for a metal's p."}, "notes": ["Our DFT code projects the states on free atoms' orbitals, made orthogonal by Löwdin's method, and our own script averages over energy, so counts and shares are approximate.", "A shell's centre is the mean energy of the middle 80% of its filled states, over all its element's atoms, and its marks are the means around their 10% and 90% points. Its count includes its share of the bonds, so a formally empty shell has one too.", "What a shell has below the lowest energy that is counted, as in the 2s bands of N, O and F, is left out, so its count can be short.", "In our tests against measurement (in arXiv:1505.05245 and arXiv:2007.11150), r²SCAN put the d states of Zn and Cd 1.6 to 3.2 eV too high.", "Energies are from the valence-band top, and states are counted down to −12 eV, or −17 for Cd 4d. A shell may have gaps between its marks, so its centre is a mean and needn't be a level. Weight in a distant band can pull a mark far out, and the centre too.", "The shares of the highest filled and the lowest empty state are means over any states that are degenerate with them. Those within 0.3 eV can differ, since a flatter band nearby can outweigh that state.", "The rest of the states lies in shells that aren't named, such as most elements' outer s, or in no orbital, as between the atoms. Most metals' empty p shells aren't projected on, so their neighbours' counts and shares take in part of that weight.", "These states are calculated without spin–orbit coupling, which would split Pt 5d.", "The remaining notes are on the crystal's structure and ground state.", "In our tests on compounds of Rh, Ir, Pd, Pt or Au with oxygen or a halogen, the gap in r²SCAN was typically 30 to 50% narrower than HSE06's, which may itself be too wide.", "With spin–orbit coupling a gap in r²SCAN is usually too narrow, so it needn't be nearer the real one than the gap without."], "structure": {"cell": {"a": 5.105, "c": 14.668}, "sites": [["Cd", "3a", 0, 0, 0], ["Pt", "3b", 0, 0, 0.5], ["F", "18f", -0.0114, 0.3019, 0.578]], "relaxed_in": "r²SCAN", "starting_structure": "a measured one from the Crystallography Open Database"}, "values": {"filled_shells": {"Cd 4d": {"electrons_per_atom": 9.9, "centre_eV": -6.01, "lower_mark_eV": -7.1, "upper_mark_eV": -3.7}, "Pt 5d": {"electrons_per_atom": 7.3, "centre_eV": -3.09, "lower_mark_eV": -6.6, "upper_mark_eV": -0.1}, "F 2p": {"electrons_per_atom": 5.6, "centre_eV": -3.49, "lower_mark_eV": -6.2, "upper_mark_eV": -1.4}}, "shares_within_0.3_eV_of_the_valence_band_top_percent": {"Pt 5d": 52, "F 2p": 45, "Cd 4d": 1, "the rest": 2}, "shares_within_0.3_eV_of_the_conduction_band_bottom_percent": {"Pt 5d": 54, "F 2p": 34, "the rest": 13}, "shares_of_the_highest_filled_state_percent": {"Pt 5d": 49, "F 2p": 49, "Cd 4d": 1, "the rest": 1}, "shares_of_the_lowest_empty_state_percent": {"Pt 5d": 52, "F 2p": 31, "the rest": 17}}, "ground_state": {"method": "r²SCAN", "program": "our DFT code", "energy_above_hull_meV_per_atom": 0, "magnetic_order": "none"}, "run_times": {"this_property": ["Our DFT code, r²SCAN single point with density of states (8 atoms, 6×6×6 k-mesh, 13×13×13 k-mesh for the density of states): 10 s on 16 vCPUs (AMD EPYC)."]}}